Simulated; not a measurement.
{"formula": "Mg2InTaN4", "space_group": "I-42m", "property": "elastic stiffness", "method": {"name": "r²SCAN, from the stresses under strains of about 1% with the atoms relaxed, at 0 K", "program": "dft", "known_error": "In our tests of r²SCAN on semiconductors and insulators without moments, the bulk modulus was typically 6% from the measured one (167 crystals), and the shear modulus 4%, mostly too high (57)."}, "notes": ["The constants are the independent ones, in Voigt's notation, with x along a and y in the plane of a and b.", "The first three moduli are a polycrystal's, as Hill's means of Reuss's and Voigt's bounds, and they give the sound speeds and the Debye temperature. The hydrostatic bulk modulus is a single crystal's, in the limit of zero pressure. The minimum conductivity is Cahill's estimate of what vibrations alone would carry in the same solid fully disordered, at high temperature, and isn't the crystal's.", "An elastically stable crystal can still have unstable vibrations.", "The values leave out spin–orbit coupling.", "The remaining notes are on the crystal's structure and ground state.", "The gap in r²SCAN is typically 20 to 30% too narrow, by our tests."], "structure": {"cell": {"a": 4.803, "c": 9.515}, "sites": [["Mg", "4d", 0, 0.5, 0.25], ["In", "2a", 0, 0, 0], ["Ta", "2b", 0, 0, 0.5], ["N", "8i", 0.2306, 0.2306, 0.3781]], "relaxed_in": "r²SCAN", "starting_structure": "a calculated one from the Alexandria database"}, "values": {"bulk_modulus_GPa": 140, "shear_modulus_GPa": 62.9, "young_modulus_GPa": 164, "poisson_ratio": 0.3, "elastically_stable": true, "elastic_constants_GPa": {"C11": 199, "C12": 118, "C13": 113, "C33": 176, "C44": 88.9, "C66": 86.9}, "density_g_per_cm3": 6.06, "hydrostatic_bulk_modulus_GPa": 140, "bulk_modulus_bounds_GPa": [140, 140], "shear_modulus_bounds_GPa": [57.6, 68.2], "universal_anisotropy_index": 0.92, "bulk_over_shear_modulus": 2.22, "young_moduli_along_x_y_z_GPa": [110, 110, 94.6], "linear_compressibilities_along_x_y_z_per_TPa": [2.07, 2.07, 3.01], "longitudinal_sound_speed_km_per_s": 6.08, "transverse_sound_speed_km_per_s": 3.22, "mean_sound_speed_km_per_s": 3.6, "debye_temperature_K": 448, "minimum_lattice_thermal_conductivity_W_per_m_K": 1.2}, "ground_state": {"method": "r²SCAN", "program": "dft", "energy_above_hull_meV_per_atom": 66, "magnetic_order": "none"}, "run_times": {"this_property": ["r²SCAN relaxation in a fixed cell for the elastic constants, 2 runs (8 atoms, 200 k-points, 5 steps): 11 to 20 s each on 16 vCPUs (Intel Xeon).", "r²SCAN relaxation in a fixed cell for the elastic constants, 2 runs (8 atoms, 200 k-points, 4 steps): 12 to 17 s each on 4 vCPUs.", "Together these used 10 vCPU-minutes."]}}